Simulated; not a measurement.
{"formula": "NaSn2(PO4)3", "space_group": "R-3c", "property": "point defect", "of": {"defect": "Sn on Na's site"}, "method": {"name": "DD-RSH-CAM supercell at one k-point, with the atoms held where r²SCAN left them after a search in PBEsol, and corrected for its size", "program": "VASP 6.6.1, with our DFT code for the band gap and the permittivities, and pydefect 0.10.1 for the correction"}, "notes": ["Charges from +3 to +1 were calculated, in a supercell of 108 atoms whose images lie 8.9 Å apart. There, at one mean-value k-point, away from Γ, VASP relaxed ten defect structures with PBEsol, and then, with r²SCAN, the best at each charge that the defect held. A relaxation stops, often at its first step in the second functional, once it is predicted to gain under 4 meV more in the first or 8 meV in the second, and that gain is counted. One that runs out of steps may have up to 50 meV left. The size correction (after Kumagai and Oba) uses a static permittivity of 6.2 to 6.7 by axis.", "VASP then ran DD-RSH-CAM on three of the defect's structures and on the perfect cell, with the atoms held. Those are the states that were stable in r²SCAN or might become so, and the hybrid hasn't tested any other charge. The valence-band top is the perfect cell's highest level, moved by r²SCAN's step from its k-point to the true top, and the gap of 8.3 eV is DD-RSH-CAM's by our DFT code. These values leave out spin–orbit coupling, which hardly changes the ground state's gap. DD-RSH-CAM's share of exact exchange falls from 100% at short range to 38% at long range, which is the inverse of the crystal's electronic permittivity, and is half way between at 0.3 Å.", "The exact exchange is cut off at 7.0 Å, the radius of a sphere of the supercell's volume, but the nearest images lie only 8.9 Å apart. A bond's or an ion's electrons spread over an Å or two, so they partly exchange with their own copies, which lowers the valence band, and can put a level in DD-RSH-CAM too high in the gap by perhaps 0.2 eV.", "The remaining notes are on the crystal's structure and ground state.", "The gap in r²SCAN is typically 20 to 30% too narrow, by our tests."], "caution": "Some of these results are doubtful; see the notes after them.", "values": {"stable_charges": null, "transition_levels": null}, "structure": {"cell": {"a": 8.673, "c": 22.231}, "sites": [["Na", "6b", 0, 0, 0], ["Sn", "12c", 0, 0, 0.1452], ["P", "18e", 0.2926, 0, 0.25], ["O", "36f", 0.0182, 0.2053, 0.1929], ["O", "36f", 0.0222, 0.1887, 0.9146]], "relaxed_in": "r²SCAN", "starting_structure": "a calculated one from the Materials Project"}, "ground_state": {"method": "r²SCAN", "program": "our DFT code", "energy_above_hull_meV_per_atom": 0, "magnetic_order": "none"}, "notes_on_the_results": {"notes": ["Its levels in DD-RSH-CAM aren't settled, since the exact exchange reaches too far for a supercell of this shape.", "Counting from the valence-band top, the study from r²SCAN's energies, in HSE06's gap of 5.4 eV, has (+3/+2) at 0.59 eV; (+2/+1) at 0.73 eV; (+1/0) not settled. That puts (+3/+2) 4.77 eV and (+2/+1) 4.63 eV below HSE06's conduction-band bottom.", "These further numbers aren't settled. By DD-RSH-CAM's own states, at +3, +2 and +1, (+3/+1) lies 2.02 eV above the valence-band top.", "Another form of this crystal is 1 meV per atom lower, so this one may be unstable to a distortion that this supercell can't hold."], "on_the_method": {"known_error": "This sort of defect wasn't checked systematically, but donors' levels deeper than 0.1 eV were 0.4 eV from measured ones on average, and anion vacancies' 0.2 eV."}}, "run_times": {"this_property": ["Our DFT code, r²SCAN DFPT permittivity and Born charges with their ground state (36 atoms, 25 k-points, further k-points of its own for the field's response): 22 s on 16 vCPUs (AMD EPYC).", "Our DFT code, RPA@r²SCAN dielectric matrix at one q-point with its ground state (36 atoms, 1 k-point, 2,014 empty bands, 150 eV screening cutoff): 66 s on 16 vCPUs (AMD EPYC).", "Our DFT code, DD-RSH-CAM single point (36 atoms, 16 k-points): 63 s on 16 vCPUs (Intel Xeon).", "Our DFT code, r²SCAN single point (36 atoms, 25 k-points): 17 s on 4 vCPUs (Intel Xeon).", "Our DFT code, HSE06 single point (36 atoms, 16 k-points): 93 s on 16 vCPUs (Intel Xeon).", "Our DFT code, r²SCAN single point with band energies (36 atoms, 50 k-points, bands at 4 k-points): 30 s on 16 vCPUs (Intel Xeon).", "Our DFT code, r²SCAN DFPT Γ-point phonons, permittivity and Born charges with their ground state (36 atoms, 25 k-points, further k-points of its own for the field's response): 47 s on 16 vCPUs (AMD EPYC).", "pydefect, finite-size charge corrections, 16 runs: 2 to 4 s each on 4 vCPUs (AMD EPYC), summing to 48 s.", "Its runs, timed or not, include those on the perfect crystal, and the semilocal search for the defect's structures."]}}